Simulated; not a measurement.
{"formula": "ScHf2TaCo8", "space_group": "R3m", "property": "Bader charges", "method": {"name": "r²SCAN, with Bader's analysis of the density", "program": "our DFT code", "known_error": "In our tests on over 100 crystals, our DFT code's and VASP's mean charges of an element differed by 0.01 e in the median, and by about 0.3 e at most, in perchlorates, where our DFT code's match a calculation with all the electrons."}, "notes": ["Sites are numbered by element in the order of the structure's list, and are given only where an element's atoms differ by 0.05 e or more.", "A Bader charge is not an oxidation state: in a salt it's usually smaller, and in an alloy it also counts how the atoms share the space.", "Our own script averages the atoms' charges, and gives any maximum of the density on a bond between two like atoms of a non-metal or metalloid to those atoms.", "Electrons between the atoms, as in an electride, count as an atom's unless the density has a maximum there.", "The values leave out spin–orbit coupling.", "The remaining notes are on the crystal's structure and ground state.", "r²SCAN puts the magnetic metals Cr, Fe and Co too low in energy beside many of their compounds, so one that has been made can seem unstable, most of all where that element is among its competing phases.", "r²SCAN can give a metal moments that are too large, or that the real one lacks, and can choose the wrong order."], "structure": {"cell": {"a": 4.842, "c": 23.708}, "sites": [["Sc", "3a", 0, 0, 0], ["Hf", "3a", 0, 0, 0.1249], ["Hf", "3a", 0, 0, 0.503], ["Ta", "3a", 0, 0, 0.6278], ["Co", "3a", 0, 0, 0.3136], ["Co", "3a", 0, 0, 0.8135], ["Co", "9b", 0.1662, 0.8338, 0.8975], ["Co", "9b", 0.167, 0.833, 0.3963]], "relaxed_in": "r²SCAN", "starting_structure": "a calculated one, made by putting other elements into a structure from the Materials Project or the Crystallography Open Database and relaxing it with the learned potential PET-OMat"}, "values": {"mean_charges_e": {"Sc": 1.5, "Hf": 1.43, "Ta": 0.87, "Co": -0.65}, "charges_of_unlike_sites_e": {"Co1": -0.61, "Co2": -0.71, "Co3": -0.64, "Co4": -0.67}, "mean_basin_volumes_Å3": {"Sc": 9.9, "Hf": 13.5, "Ta": 15.9, "Co": 13.5}}, "ground_state": {"method": "r²SCAN", "program": "our DFT code", "energy_above_hull_meV_per_atom": 50, "magnetic_order": "ferromagnetic"}, "run_times": {"this_property": ["Our DFT code, r²SCAN single point with Bader charges (12 atoms, 784 k-points, spin-polarised): 88 s on 16 vCPUs (AMD EPYC)."]}}